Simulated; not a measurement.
{"formula": "NaPr3Ge4O13", "space_group": "P-1", "property": "refractive index and optical absorption", "method": {"name": "r²SCAN by independent particles, moved to HSE06's gap, without excitons, local fields, phonons or spin–orbit coupling", "program": "our DFT code", "known_error": "We have no test with 4f electrons held in the core, and in our tests on 54 other crystals with direct gaps over 1.2 eV, it missed the refractive index measured below the gap by 3% on average."}, "notes": ["The 4f electrons of Pr are held in the core, so every transition from or to them is missing, and the real crystal can absorb light below these onsets.", "The remaining notes are on the crystal's structure and ground state.", "Pr is calculated as trivalent, with its 4f electrons held in the core, so their moment and levels are left out. Its PAW file is pslibrary's, regenerated with an added f projector that was set by agreement with VASP.", "Pr's filled 4f level can really lie above the anions' bands, and narrow the gap greatly.", "The gap in r²SCAN is usually too narrow, unless a real 4f level lies inside it."], "structure": {"cell": {"a": 6.884, "b": 7.122, "c": 11.959, "alpha": 102.26, "beta": 98.69, "gamma": 91.27}, "sites": [["Na", "2i", 0.1243, 0.3089, 0.3489], ["Pr", "2i", 0.0495, 0.8254, 0.3539], ["Pr", "2i", 0.2784, 0.5881, 0.8649], ["Pr", "2i", 0.4465, 0.9609, 0.1666], ["Ge", "2i", 0.1158, 0.1022, 0.8997], ["Ge", "2i", 0.2251, 0.4376, 0.1226], ["Ge", "2i", 0.3091, 0.6558, 0.5951], ["Ge", "2i", 0.4059, 0.2231, 0.5656], ["O", "2i", 0.0506, 0.2912, 0.0097], ["O", "2i", 0.0644, 0.5133, 0.2201], ["O", "2i", 0.1019, 0.9898, 0.1929], ["O", "2i", 0.1499, 0.6139, 0.4678], ["O", "2i", 0.1892, 0.0809, 0.5179], ["O", "2i", 0.2464, 0.2262, 0.8178], ["O", "2i", 0.2453, 0.808, 0.7158], ["O", "2i", 0.2868, 0.9518, 0.9553], ["O", "2i", 0.322, 0.4375, 0.6491], ["O", "2i", 0.3563, 0.609, 0.0726], ["O", "2i", 0.4081, 0.8537, 0.3446], ["O", "2i", 0.408, 0.2938, 0.1676], ["O", "2i", 0.4543, 0.2829, 0.4345]], "relaxed_in": "r²SCAN", "starting_structure": "a calculated one from the Materials Project"}, "values": {"refractive_index_at_long_wavelengths": 1.83, "electronic_permittivity": 3.35, "refractive_index_at_589_nm": 1.86, "refractive_index_at_589_nm_by_polarisation": {"at 31° from b": 1.83, "at 27° from a": 1.86, "at 38° from c": 1.87}, "birefringence_at_long_wavelengths": 0.041, "birefringence_at_589_nm": 0.043, "abbe_number": 48, "onset_of_direct_absorption_at_1_per_μm_eV": 5.59, "onset_above_band_gap_eV": 0.33, "onset_of_direct_absorption_at_10_per_μm_eV": 6.47, "direct_absorption_at_589_nm_per_μm": 0, "efficiency_of_an_ideal_solar_cell_0.5_μm_thick_by_direct_absorption_percent": 0.0}, "ground_state": {"method": "r²SCAN", "program": "our DFT code", "energy_above_hull_meV_per_atom": 0, "magnetic_order_without_4f_moments": "none"}, "notes_on_the_results": {"notes": ["Every transition is moved up by 1.10 eV, which makes the least direct gap 5.28 eV, as in HSE06. That is also its band gap, to within 0.02 eV.", "The transition across r²SCAN's least direct gap, at Γ, is weak: its Kane energy 2|p|²/m is 0.38 eV, as a mean over polarisations. The first transition at that point whose mean Kane energy is 1 eV or more lies 0.27 eV higher.", "Direct absorption that is under 1 per μm, but can still matter in a thick piece, begins at the least direct gap of 5.28 eV.", "Some polarisation reaches 1 per μm at 5.40 eV, and at 5.67 eV all of them do, a spread of 0.27 eV. The first polarisation lies at 34° from c and the last at 28° from c, 60° apart.", "Up to 12 eV, the mean ε₂, smoothed by 0.1 eV, has a peak of 4.4 at 8.7 eV.", "The onsets share the error of HSE06's gap. In our tests on crystals other than halides to which it gave 4 to 6 eV, HSE06 missed 14 measured band gaps by 0.4 eV on average, nearly always too narrow, and 28 edges of absorption by as much, either way."]}, "run_times": {"this_property": ["Our DFT code, HSE06 single point with band energies (42 atoms, 12 k-points, bands at 7 k-points): 10 min on 16 vCPUs (AMD EPYC).", "Our DFT code, r²SCAN single point with independent-particle optics (42 atoms, 36 k-points, 18-point k-mesh for the optics, 328 bands, k·p interpolation between the k-points): 69 s on 16 vCPUs (AMD EPYC).", "Our DFT code, r²SCAN single point with independent-particle optics (42 atoms, 36 k-points, 1 k-point for the optics, 101 empty bands): 40 s on 16 vCPUs (AMD EPYC).", "Together these used 3.2 vCPU-hours."]}}